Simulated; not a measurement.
{"formula": "RhPdB", "space_group": "C2/m", "property": "Bader charges", "method": {"name": "r²SCAN, with Bader's analysis of the density", "program": "our DFT code", "known_error": "In our tests on over 100 crystals, our DFT code's and VASP's mean charges of an element differed by 0.01 e in the median, and by about 0.3 e at most, in perchlorates, where our DFT code's match a calculation with all the electrons."}, "notes": ["A Bader charge is not an oxidation state: in a salt it's usually smaller, and in an alloy it also counts how the atoms share the space.", "Our own script averages the atoms' charges, and gives any maximum of the density on a bond between two like atoms of a non-metal or metalloid to those atoms.", "Electrons between the atoms, as in an electride, count as an atom's unless the density has a maximum there."], "caution": "The crystal's structure or ground state is in some doubt; see the notes after the results.", "structure": {"cell": {"a": 8.978, "b": 2.867, "c": 6.722, "beta": 125.64}, "sites": [["Rh", "4i", 0.0694, 0, 0.367], ["Pd", "4i", 0.3185, 0, 0.8918], ["B", "4i", 0.3769, 0, 0.3555]], "relaxed_in": "r²SCAN", "starting_structure": "a calculated one from the Alexandria database"}, "values": {"mean_charges_e": {"Rh": -0.08, "Pd": -0.16, "B": 0.23}, "mean_basin_volumes_Å3": {"Rh": 14.2, "Pd": 14.8, "B": 6.2}}, "ground_state": {"method": "r²SCAN", "program": "our DFT code", "energy_above_hull_meV_per_atom": 101, "magnetic_order": "none"}, "notes_on_the_results": {"notes": ["The remaining notes are on the crystal's structure and ground state.", "The crystal lies 101 meV per atom above another structure of this formula, one built by analogy with a form of IrPdB, in space group Fdd2."]}, "run_times": {"this_property": ["Our DFT code, r²SCAN single point with Bader charges (6 atoms, 1,344 k-points): 41 s on 4 vCPUs (Intel Xeon)."]}}